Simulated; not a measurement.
{"formula": "PrCd", "space_group": "Pm-3m", "property": "plasma frequency and Fermi velocity", "method": {"name": "r²SCAN", "program": "Our DFT code and BoltzTraP2 26.3.1", "known_error": "In our tests on 28 metals, its plasma frequencies missed the measured ones by 13% in the median and were mostly too high, most of all in the magnets Fe and FeSn, at 1.7 and 2.6 times the measured."}, "notes": ["BoltzTraP2 interpolated the bands from 140 irreducible k-points. The sums over the Fermi surface are at 300 K, without spin–orbit coupling. The plasma frequency is Drude's, unscreened. All electrons are taken to have one mean free path λ, which isn't calculated. Correlations that make electrons heavier are left out.", "These are the figures of the magnetic order that is given, and can change much with that order.", "The remaining notes are on the crystal's structure and ground state.", "Pr is calculated as trivalent, with its 4f electrons held in the core, so their moment and levels are left out. Its PAW file is pslibrary's, regenerated with an added f projector that was set by agreement with VASP."], "caution": "The crystal's structure or ground state is in some doubt; see the notes after the results.", "structure": {"cell": {"a": 3.871}, "sites": [["Pr", "1a", 0, 0, 0], ["Cd", "1b", 0.5, 0.5, 0.5]], "relaxed_in": "r²SCAN", "starting_structure": "a measured one from the Crystallography Open Database"}, "values": {"plasma_frequency_eV": 4.06, "rms_fermi_velocity_1e5_m_per_s": 4.57, "resistivity_times_mean_free_path_1e-16_ohm_m2": 15.0, "spin_polarisation_of_current_percent": -25}, "ground_state": {"method": "r²SCAN", "program": "our DFT code", "energy_above_hull_meV_per_atom": 0, "magnetic_order_without_4f_moments": "ferromagnetic"}, "notes_on_the_results": {"notes": ["The mean plasma frequency is 2.49 eV for the majority spin and 3.20 eV for the minority spin, which add in squares. In these sums the two spins have 0.58 and 0.30 states per eV and atom, with root-mean-square velocities of 3.46 and 6.16 × 10⁵ m/s. With one relaxation time, the current's spin polarisation is 25%, in favour of the minority spin.", "The remaining notes are on the crystal's structure and ground state.", "DFT often gives a metal weak moments, outside its 4f shells, that the real one lacks, so this one's may not be real."]}, "run_times": {"this_property": ["Our DFT code, r²SCAN single point with band energies, 3 runs (2 atoms, 3,456 k-points, spin-polarised): from 11 s (bands at 60 k-points) to 15 s (bands at 320 k-points) on 4 vCPUs (AMD EPYC), summing to 39 s.", "BoltzTraP2, band interpolation and Boltzmann transport, 2 runs (2 atoms, 6 bands): 10 s (60 irreducible k-points) and 12 s (140 irreducible k-points) on 4 vCPUs (AMD EPYC).", "Together these used 4.1 vCPU-minutes."]}}